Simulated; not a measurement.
{"formula": "NiSeO2", "space_group": "Pm", "property": "relaxed structure and formation energy", "method": {"name": "r²SCAN+U (U = 2.4 eV on Ni)", "program": "dft", "known_error": "On oxides and halides with a U in our tests, it missed measured formation enthalpies by 0.03 eV per atom and volumes by 1% on average. Its competing phases and elements may have used any of our builds. Put on one zero, their energies agreed within 0.13 meV per atom in nine of ten, but about one magnetic run in fifty ended in another state."}, "notes": ["A learned potential took the relaxation's first steps, and DFT finished it. No distortion of lower symmetry was looked for, except any that an order of spins or orbitals brings, so the crystal may be unstable against one.", "The hull is built from a list of measured and predicted phases of these elements, in the same method. Most of those were relaxed by a learned potential and then loosely by DFT, which in a few left the potential's cell as it was.", "The energies of the metals with a U, and of O₂, F₂ and Cl₂, each have a shift that is fitted to measured formation enthalpies.", "The states at the Fermi level are averaged over about 0.1 eV.", "A label such as Ni1 counts that element's sites, in the structure's order.", "The formation energy is relative to Ni's fitted energy, trigonal Se and O₂'s fitted energy.", "Our list of phases has no other structure of this formula, so none was compared.", "r²SCAN+U can choose the wrong magnetic order, or give one to a crystal that really has none."], "caution": "Some of these results are doubtful; see the notes after them.", "structure": {"cell": {"a": 5.593, "b": 3.027, "c": 6.754, "beta": 110.89}, "sites": [["Ni", "1a", 0, 0, 0], ["Ni", "1b", 0.3822, 0.5, 0.3575], ["Se", "1a", 0.753, 0, 0.4288], ["Se", "1b", 0.4285, 0.5, 0.8339], ["O", "1a", 0.1626, 0, 0.3117], ["O", "1a", 0.9429, 0, 0.6882], ["O", "1b", 0.281, 0.5, 0.0241], ["O", "1b", 0.7481, 0.5, 0.9881]], "relaxed_in": "r²SCAN+U (U = 2.4 eV on Ni)", "before_relaxation": {"source": "a calculated one from the Alexandria database", "space_group": "Pm", "cell": {"a": 5.609, "b": 3.064, "c": 6.882, "beta": 110.36}, "sites": [["Ni", "1a", 0, 0, 0], ["Ni", "1b", 0.3791, 0.5, 0.3523], ["Se", "1a", 0.7732, 0, 0.43], ["Se", "1b", 0.4264, 0.5, 0.8341], ["O", "1a", 0.1608, 0, 0.313], ["O", "1a", 0.9514, 0, 0.69], ["O", "1b", 0.278, 0.5, 0.0249], ["O", "1b", 0.7483, 0.5, 0.9875]]}}, "values": {"formation_energy_eV_per_atom": -0.661, "energy_above_hull_meV_per_atom": 328, "band_gap_eV": 0.0, "states_at_fermi_level_per_eV_per_atom": 0.1, "unenhanced_sommerfeld_coefficient_mJ_per_K2_per_mol_of_atoms": 0.24, "density_g_per_cm3": 5.27, "volume_Å3_per_atom": 13.35, "magnetic_order": "antiferromagnetic", "kind_of_order_is_decided_in_this_method": true, "net_moment_μB_per_formula_unit": 0.0, "dimensions_of_bonding": 3, "is_polar": true, "nearest_neighbours_Å": {"Se–O": 1.69, "Ni–O": 1.9}, "neighbours": {"Ni1": "6 O at 1.97 to 2.15 Å [NiO₆ octahedron, angles 83 to 96°]", "Ni2": "3 O (2 at 1.90 and 1 at 2.12 Å) and 2 Se at 2.47 Å [distorted NiO₃Se₂ square pyramid; 1 more Se at 3.13 Å]", "Se1": "1 O at 1.69 Å and 2 Ni at 2.47 Å", "Se2": "2 O at 1.72 and 1.76 Å (102° apart)", "O1": "3 Ni (2 at 1.90 and 1 at 1.97 Å)", "O2": "1 Se at 1.69 Å and 1 Ni at 2.01 Å (Se–O–Ni 153°)", "O3": "1 Se at 1.76 Å and 3 Ni (1 at 2.12 and 2 at 2.15 Å)", "O4": "1 Se at 1.72 Å and 2 Ni at 2.05 Å"}, "shortest_distances_of_other_pairs_Å": {"Ni–Ni": 3.0}, "lowest_mixture_of_other_formulas": [{"formula": "NiSeO3", "space_group": "C2/c", "share_of_atoms": 0.625, "formation_energy_eV_per_atom": -1.089, "structure_is_from": "the Materials Project"}, {"formula": "NiO", "space_group": "Fm-3m", "share_of_atoms": 0.25, "formation_energy_eV_per_atom": -1.234, "structure_is_from": "the Materials Project"}, {"formula": "Se", "share_of_atoms": 0.125}], "energy_above_that_mixture_meV_per_atom": 328}, "notes_on_the_results": {"notes": ["Through its 6 O, Ni1 shares edges with 4 Ni. Through its 3 O, Ni2 shares edges with 2 Ni, and corners with 2 Ni (Ni–O–Ni 105°). That count leaves out Se.", "Occupations of the d shells' natural orbitals, out of 1 for each spin, with U = 2.4 eV on Ni: Ni1, majority 1.00 × 3, 0.99, 0.98 and minority 1.00, 0.99 × 2, 0.17, 0.12; Ni2, majority 1.00 × 2, 0.99, 0.98, 0.92 and minority 0.99, 0.98 × 2, 0.38, 0.14.", "The electrons with a U may settle in several states, and this is the lowest that a search found in this cell.", "The crystal comes out as a metal with its U, which suits insulators: a U favours moments, and an order of charges or orbitals that would open a gap can be missed."]}, "run_times": {"relaxation_and_ground_state": ["The learned potential PET-OMat, first guess at the structure, which DFT may not use (8 atoms): 10 s on 4 vCPUs (AMD EPYC).", "r²SCAN+U single point, 13 runs: from 12 s (16 atoms, 24 k-points, spin-polarised, light settings) to 34 s (8 atoms, 280 k-points, spin-polarised, light settings) on 4 vCPUs (AMD EPYC), summing to 5.2 min.", "r²SCAN+U single point, 13 runs (spin-polarised): from 13 s (16 atoms, 140 k-points, light settings) to 43 s (16 atoms, 432 k-points) on 16 vCPUs (AMD EPYC), summing to 4.6 min.", "r²SCAN+U search for the lowest filling of the orbitals, 2 runs (spin-polarised, light settings): 22 s (16 atoms, 12 k-points) and 56 s (8 atoms, 30 k-points) on 4 vCPUs (AMD EPYC).", "r²SCAN+U relaxation, 4 runs (spin-polarised): from 45 s (8 atoms, 360 k-points, 8 steps) to 66 s (16 atoms, 180 k-points, 7 steps) on 16 vCPUs (AMD EPYC), summing to 3.6 min.", "r²SCAN+U single point with band energies (16 atoms, 432 k-points, bands at 306 k-points, spin-polarised): 90 s on 16 vCPUs (AMD EPYC).", "Together these used 3.0 vCPU-hours."]}}